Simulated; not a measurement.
{"formula": "V3Si", "space_group": "Pm-3n", "property": "dilute substitutional solute", "of": {"solute": "Ga"}, "method": {"name": "r²SCAN supercell, relaxed in a fixed cell and corrected for its strain", "program": "dft", "known_error": "In pure non-magnetic metals, plain r²SCAN missed 22 measured heats of solution by 0.13 eV on average and up to 0.5, 32 changes of volume by 0.6 Å³ and up to 3.8, with transition metals' the worst, and 18 bindings with a vacancy by 0.07 eV and up to 0.2, and all three heats at saturation were 0.3 to 0.7 eV too high; no compound was checked; no magnet was checked in this functional."}, "notes": ["One atom of Ga took the place of one of Si or V in a ferromagnetic supercell of 64 atoms that repeats every 9.4 Å, and the atoms were relaxed in the fixed cell. Each of two unlike sites was calculated."], "caution": "The crystal's structure or ground state is in some doubt; see the notes after the results.", "values": {"replaces": "Si", "heat_of_solution_from_its_element_eV": -0.75, "chemical_potential_of_the_replaced_atom_for_that_heat_from_its_element_eV": -1.87, "heat_of_solution_at_saturation_eV": 0.2, "change_of_volume_Å3_per_solute_atom": 2.6}, "structure": {"cell": {"a": 4.677}, "sites": [["V", "6c", 0.25, 0, 0.5], ["Si", "2a", 0, 0, 0]], "relaxed_in": "r²SCAN", "starting_structure": "a measured one from the Crystallography Open Database"}, "ground_state": {"method": "r²SCAN", "program": "dft", "energy_above_hull_meV_per_atom": 0, "magnetic_order": "ferromagnetic", "kind_of_order_is_decided_in_this_method": false}, "notes_on_the_results": {"notes": ["Its heat of solution on Si is −0.75 eV, counted from α-Ga (space group Cmce), so dissolving it gives off heat. That is for the growth of the host that favours the solute most, with a chemical potential, counted from the element at 0 K, of −1.87 eV for Si, in equilibrium with solid V₁₃Si₃ from our own calculations. The heat would be 0.10 eV on V, in the growth that favours each. So those differences needn't be site preferences. The Ga prefers the site of Si to that of V by 1.08 eV where the host is grown poorest in Si, and the site of Si to that of V by 0.16 eV where it is poorest in V. At saturation the heat on Si is 0.20 eV, with chemical potentials, counted from the elements at 0 K, of −0.35 eV for Ga and −1.28 eV for Si, in equilibrium with solid V₃Ga from our own calculations. That heat depends on how stable solid V₃Ga really is, for which only a predicted structure was used. The higher the heat at saturation, the less dissolves.", "With the Ga on Si, relaxing moves the nearest atoms: 12 V by 0.04 Å outwards. The Ga stays on the site, and as nearest neighbours has 12 V at 2.66 Å. By the cell's stress and the host's bulk modulus, each atom of Ga would swell the crystal by 2.6 Å³, or 21% of a mean atom's volume. The Ga has next to no moment. It changes the crystal's net moment by +0.67 μB.", "On V the Ga would change the volume by +1.7 Å³, and has 10 V at 2.44 to 2.87 Å and 4 Si at 2.70 Å.", "No site between the atoms was calculated. Each cell was relaxed again after the Ga had been pushed 0.3 Å off its place, so that no symmetry could hold it. That gained no more than 0.02 eV. A lower form may still have been missed. Zero-point motion and the entropy of vibrations are left out.", "The remaining notes are on the crystal's structure and ground state.", "The magnetic order is undecided, since the lowest states are too close to rank with confidence. DFT often gives a metal weak moments that the real one lacks, so this one's may not be real."]}, "run_times": {"this_property": ["Choice of a supercell: 6 s on 16 vCPUs (AMD EPYC).", "r²SCAN single point (8 atoms, 2,048 k-points, spin-polarised): 15 s on 4 vCPUs (AMD EPYC).", "r²SCAN single point, 2 runs (8 atoms, 2,048 k-points, spin-polarised): 19 to 21 s each on 4 vCPUs (AMD EPYC).", "r²SCAN single point, 2 runs (64 atoms, 256 k-points): 79 s (spin-polarised) and 1.9 min on 16 vCPUs (AMD EPYC).", "r²SCAN relaxation in a fixed cell, 7 runs (64 atoms, 3×3×3 k-mesh): from 32 s (spin-polarised, 4 steps) to 4.2 min (spin-polarised, 5 steps) on 16 vCPUs (AMD EPYC), summing to 14 min.", "Together these used 4.7 vCPU-hours.", "Its runs, timed or not, include those on the perfect crystal, but not any shared ones behind its elements' energies and its competing phases."]}}